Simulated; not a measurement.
{"formula": "C6H12BNO6", "space_group": "C222_1", "property": "relaxed structure and formation energy", "method": {"name": "r²SCAN+rVV10", "program": "dft", "known_error": "On molecular and organic crystals with hydrogen in our tests, none with a Hubbard U, it put 14 formation energies 0.1 eV per atom below their measured enthalpies, and made volumes 5% too small, on average. Its competing phases and elements may have used any of our builds. Put on one zero, their energies agreed within 0.13 meV per atom in nine of ten, but about one magnetic run in fifty ended in another state."}, "notes": ["The hull is built from a list of measured and predicted phases of these elements, in the same method. Most of those were relaxed by a learned potential and then loosely by DFT, which in a few left the potential's cell as it was.", "The formation energy leaves out zero-point energy, which matters with so much hydrogen, and in our tests those of compounds rich in N–H bonds lay 0.06 to 0.19 eV per atom below their measured enthalpies.", "The cohesive energy is relative to free atoms, and not to free molecules.", "An organic compound can lie far above the hull and still keep, since its bonds change only over high barriers.", "The groups are judged by their atoms' distances, and leave out bonds to metals.", "A label such as C1 counts that element's sites, in the structure's order.", "The formation energy is relative to graphite, H₂ molecules, α-rhombohedral B, O₂ molecules and N₂ molecules.", "Our list of phases has no other structure of this formula, so none was compared.", "In a crystal of molecules, the gap in r²SCAN+rVV10 was typically 35 to 45% narrower than by G₀W₀ in our tests."], "structure": {"cell": {"a": 9.463, "b": 11.623, "c": 8.174}, "sites": [["C", "8c", 0.1493, 0.1555, 0.1101], ["C", "8c", 0.1756, 0.2167, 0.9487], ["C", "8c", 0.2216, 0.1326, 0.8171], ["H", "8c", 0.01, 0.43, 0.974], ["H", "8c", 0.072, 0.0864, 0.095], ["H", "8c", 0.1067, 0.2169, 0.1977], ["H", "8c", 0.1306, 0.4801, 0.1023], ["H", "8c", 0.2473, 0.1191, 0.1577], ["H", "8c", 0.2423, 0.2177, 0.4641], ["B", "4b", 0, 0.7992, 0.25], ["O", "8c", 0.0504, 0.2673, 0.8855], ["O", "8c", 0.1225, 0.1227, 0.7061], ["O", "8c", 0.1663, 0.4195, 0.3125], ["N", "4a", 0.5715, 0, 0]], "relaxed_in": "r²SCAN+rVV10", "before_relaxation": {"source": "a measured one from the Crystallography Open Database", "space_group": "C222_1", "cell": {"a": 9.325, "b": 11.948, "c": 8.558}, "sites": [["C", "8c", 0.1444, 0.1558, 0.0915], ["C", "8c", 0.177, 0.2156, 0.9404], ["C", "8c", 0.2223, 0.1342, 0.813], ["H", "8c", 0.031, 0.439, 0.956], ["H", "8c", 0.076, 0.099, 0.08], ["H", "8c", 0.102, 0.208, 0.164], ["H", "8c", 0.119, 0.479, 0.081], ["H", "8c", 0.217, 0.1226, 0.129], ["H", "8c", 0.246, 0.2274, 0.458], ["B", "4b", 0, 0.7944, 0.25], ["O", "8c", 0.054, 0.2694, 0.8779], ["O", "8c", 0.123, 0.1289, 0.7052], ["O", "8c", 0.1676, 0.4199, 0.3091], ["N", "4a", 0.5687, 0, 0]]}}, "values": {"formation_energy_eV_per_atom": -0.754, "energy_above_hull_meV_per_atom": 119, "cohesive_energy_eV_per_atom": 4.7, "band_gap_eV": 5.3, "gap_is_direct": true, "least_direct_gap_eV": 5.3, "density_g_per_cm3": 1.51, "volume_Å3_per_atom": 8.64, "magnetic_order": "none", "covalent_groups_of_non_metals_per_formula_unit": {"C6H8BO6": 1, "NH4": 1}, "dimensions_of_bonding": 0, "is_polar": false, "nearest_neighbours_Å": {"H–N": 1.02, "C–H": 1.09, "C–O": 1.22, "B–O": 1.43}, "neighbours": {"C1": "3 H at 1.09 Å and 1 C at 1.52 Å", "C2": "1 H at 1.10 Å, 1 O at 1.42 Å and 2 C at 1.52 Å", "C3": "2 O at 1.22 and 1.31 Å (124° apart) and 1 C at 1.52 Å", "H1": "1 N at 1.02 Å, facing 1 O at 2.06 Å (N–H···O 134°)", "H2, H3, H5 and H6": "1 C at 1.09 to 1.10 Å", "H4": "1 N at 1.03 Å, facing 1 O at 1.89 Å (N–H···O 157°)", "B": "4 O (2 at 1.43 and 2 at 1.52 Å)", "O1 and O2": "1 C at 1.31 to 1.42 Å and 1 B at 1.43 to 1.52 Å (C–O–B 109 to 110°)", "O3": "1 C at 1.22 Å", "N": "4 H (2 at 1.02 and 2 at 1.03 Å)"}, "lowest_mixture_of_other_formulas": [{"formula": "H2O", "space_group": "R-3", "share_of_atoms": 0.317, "formation_energy_eV_per_atom": -1.067, "structure_is_from": "the Materials Project"}, {"formula": "(NH4)2B4O5(OH)4·2H2O", "space_group": "P2_1", "share_of_atoms": 0.317, "formation_energy_eV_per_atom": -1.398}, {"formula": "C", "share_of_atoms": 0.231}, {"formula": "NH3·H2O", "space_group": "Pbca", "share_of_atoms": 0.135, "formation_energy_eV_per_atom": -0.675}], "energy_above_that_mixture_meV_per_atom": 119}, "measured": ["Measured at an unlisted temperature: a = 9.325 Å, b = 11.948 Å and c = 8.558 Å (Acta Crystallographica E, 2001; COD 2200876). The relaxed volume is 5.7% smaller. In the measured cell, the relaxed fractional coordinates put every atom but H within 0.17 Å of its measured place, and every H within 0.38 Å. A measured place of H is often rough, above all where it was found with X-rays, which hardly see H and put it too near the atom that it is bonded to.", "Measured: volume 9.17 Å³/atom (293 K, diffraction)."], "notes_on_the_results": {"notes": ["DFT reaches this structure both by itself and after a learned potential has taken the relaxation's first steps. No distortion of lower symmetry was looked for, except any that an order of spins or orbitals brings, so the crystal may be unstable against one.", "Its volume ends 6% smaller than in the measured structure from which it began. The calculation leaves out thermal and zero-point expansion.", "The strongest bonds, judged by their lengths, form separate C₆H₈BO₆ and NH₄ groups, and the shortest contact between those is H–O at 1.89 Å. Between atoms other than H it is O–N at 2.86 Å.", "The relaxed crystal is itself among the listed phases, and the Materials Project or the COD lists a sample in its space group.", "No moments survive from a start with parallel spins.", "The band gap is direct, at the zone-boundary point k = (0, 1, 0). Here k is in the reciprocal axes of the conventional cell."]}, "run_times": {"relaxation_and_ground_state": ["The learned potential PET-MAD, first guess at the structure, which DFT may not use (52 atoms): 38 s on 4 vCPUs (AMD EPYC).", "r²SCAN+rVV10 single point, 2 runs (52 atoms, 3×3×3 k-mesh, spin-polarised): 8 to 10 s each on 16 vCPUs (AMD EPYC).", "r²SCAN+rVV10 relaxation, 4 runs (52 atoms): from 9 s (16 k-points, 5 steps) to 18 s (3×3×3 k-mesh, 12 steps) on 16 vCPUs (AMD EPYC), summing to 53 s.", "r²SCAN+rVV10 single point with band energies, 2 runs (52 atoms, 3×3×3 k-mesh): 9 s (bands at 15 k-points) and 13 s (bands at 32 k-points) on 16 vCPUs (AMD EPYC).", "Together these used 27 vCPU-minutes."]}}